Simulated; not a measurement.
{"formula": "Sr2Si5N8", "space_group": "Pmn2_1", "property": "relaxed structure and ground state", "method": {"name": "r²SCAN+D4", "program": "dft", "in_general": "The crystal is relaxed with density functional theory in a plane-wave PAW code, using r²SCAN+D4, with spin. That is r²SCAN, a meta-GGA functional, with the D4 correction for dispersion forces. DFT starts from a learned potential's guess (PET-MAD or PET-OMat) where that lies near the starting structure, and from the starting structure too where the guess goes far. A few collinear magnetic orders are tried wherever a moment survives, and the relaxation keeps the starting symmetry unless such an order lowers it. All this is at 0 K, for perfectly ordered crystals, without zero-point energy, spin–orbit coupling or a Hubbard U. D4 adds an attraction between pairs of atoms, whose strength goes by their elements, their numbers of neighbours and their estimated charges, and a term for triples. For many elements the pairs' strength can change abruptly with the number of neighbours, which put steps of up to 40 meV per atom in the energies of their measured crystals as we scaled the cells. Such steps turned up with Be, Na, Mg, K, Ca, Cr, Mn, Fe, Co, Ni, Rb, Sr, Tc, Ru, Pd, In, Sn, Cs, Ba, Eu, Re, Os, Tl and Pb, though seldom with some of them. Smaller ones, of up to about 7 meV per atom, also turned up with some of the other elements, most often Mo and W."}, "notes": ["The dispersion term of r²SCAN+D4 can change abruptly with an atom's number of neighbours. As we scaled measured crystals' cells, this put steps of up to 14 meV per atom in the energies of some with Sr. We didn't check this crystal or its elements' references for such a step. One could make its cell and energy wrong."], "values": {"volume_Å3_per_atom": 12.04, "density_g_per_cm3": 3.93, "formation_energy_eV_per_atom": -1.446, "band_gap_eV": 3.75, "least_direct_gap_eV": 3.76, "magnetic_order": "none"}, "structure": {"cell": {"a": 5.694, "b": 6.814, "c": 9.312}, "sites": [["Sr", "2a", 0, 0.1173, 0], ["Sr", "2a", 0, 0.1293, 0.3676], ["Si", "2a", 0, 0.5801, 0.9069], ["Si", "2a", 0, 0.5984, 0.4659], ["Si", "2a", 0, 0.9455, 0.6904], ["Si", "4b", 0.248, 0.667, 0.185], ["N", "2a", 0, 0.4141, 0.5947], ["N", "2a", 0, 0.5733, 0.0963], ["N", "2a", 0, 0.8098, 0.8462], ["N", "2a", 0, 0.8261, 0.5293], ["N", "4b", 0.248, 0.0871, 0.6961], ["N", "4b", 0.2493, 0.5557, 0.3569]], "relaxed_in": "r²SCAN+D4", "starting_structure": "a calculated one from the Materials Project", "before_relaxation": {"space_group": "Pmn2_1", "cell": {"a": 5.708, "b": 6.839, "c": 9.331}, "sites": [["Sr", "2a", 0, 0.1175, 0], ["Sr", "2a", 0, 0.1288, 0.3683], ["Si", "2a", 0, 0.5801, 0.907], ["Si", "2a", 0, 0.5981, 0.4662], ["Si", "2a", 0, 0.9453, 0.6907], ["Si", "4b", 0.2483, 0.6672, 0.1852], ["N", "2a", 0, 0.4141, 0.5949], ["N", "2a", 0, 0.5747, 0.0964], ["N", "2a", 0, 0.8091, 0.8459], ["N", "2a", 0, 0.8251, 0.5301], ["N", "4b", 0.247, 0.0873, 0.6963], ["N", "4b", 0.2494, 0.5559, 0.3571]]}}, "notes_on_the_results": {"notes": ["Relaxed Sr₂Si₅N₈: space group Pmn2_1, 30 atoms in the primitive cell, 12.04 Å³ per atom, 3.93 g/cm³", "Neighbours: Sr1 has 10 N at 2.54 to 3.23 Å and 1 Si at 3.11 Å [1 more N at 3.81 Å]. Sr2 has 8 N (6 at 2.56 to 2.88 and 2 at 3.24 Å) [2 more N at 3.38 Å]. Si1, Si2 and Si4 have 4 N at 1.66 to 1.77 Å [SiN₄ tetrahedron, angles 104 to 115°]. Si3 has 4 N (3 at 1.71 and 1 at 1.72 Å) [SiN₄ tetrahedron, angles 106 to 119°]. N1 has 3 Si (1 at 1.74 and 2 at 1.75 Å) and 1 Sr at 2.87 Å. N2 has 3 Si at 1.76 Å and 1 Sr at 3.23 Å. N3 and N4 have 2 Si at 1.66 to 1.72 Å (139 to 142° apart) and 3 Sr (1 at 2.54 to 2.56 and 2 at 2.88 to 2.89 Å). N5 has 2 Si at 1.68 and 1.71 Å (125° apart) and 3 Sr (1 at 2.60, 1 at 2.71 and 1 at 3.17 Å). N6 has 3 Si (1 at 1.76 and 2 at 1.77 Å) and 2 Sr at 2.96 and 3.24 Å. The shortest Si–Si distance is 2.82 Å and Sr–Sr 3.42 Å.", "Formation energy: −1.446 eV per atom, from fcc Sr (space group Fm-3m, ferromagnetic in r²SCAN+D4, unlike the real metal; the moments lower it by about 8 meV per atom), Si (space group Fd-3m) and N₂ molecules.", "Magnetism: no moments survive from a start with parallel spins.", "Band gap (r²SCAN+D4): 3.75 eV, indirect, from a point near k = (0, 0.2, 0) to the zone-boundary point k = (0, 0.5, 0). At their nearest, the two edges' k-points lie 0.28 Å⁻¹ apart. The least direct gap is 3.76 eV, at a point near k = (0, 0.15, 0). Here k is in the reciprocal axes of the conventional cell."]}, "run_times": {"this_calculation": ["r²SCAN+D4 single point (30 atoms, 36 k-points, spin-polarised): 60 s on 4 vCPUs (AMD EPYC).", "r²SCAN+D4 single point (30 atoms, 120 k-points): 15 s on 16 vCPUs (AMD EPYC).", "r²SCAN+D4 relaxation (30 atoms, 36 k-points, 6 steps): 20 s on 16 vCPUs (AMD EPYC).", "r²SCAN+D4 single point with band energies, 2 runs (30 atoms, 36 k-points): 10 s (bands at 25 k-points) and 13 s (bands at 56 k-points) on 16 vCPUs (AMD EPYC).", "Together these used 19 vCPU-minutes."]}}